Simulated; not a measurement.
{"formula": "AgZrSi2O7", "space_group": "C2", "property": "orbital make-up of the electronic states", "method": {"name": "r²SCAN, with Löwdin's projections of the states", "program": "our DFT code", "known_error": "In our tests on 61 crystals, our DFT code and VASP agreed within 0.05 eV on a centre and 1 point on a share nine times in ten, but another choice of orbitals often changes a share by 10 to 60% of itself, and typically moves a centre by 0.1 eV, or by 0.3 for an early metal's d and 0.7 for a metal's p."}, "notes": ["Our DFT code projects the states on free atoms' orbitals, made orthogonal by Löwdin's method, and our own script averages over energy, so counts and shares are approximate.", "A shell's centre is the mean energy of the middle 80% of its filled states, over all its element's atoms, and its marks are the means around their 10% and 90% points. Its count includes its share of the bonds, so a formally empty shell has one too.", "What a shell has below the lowest energy that is counted, as in the 2s bands of N, O and F, is left out, so its count can be short.", "Energies are from the valence-band top, and states are counted down to −12 eV. A shell may have gaps between its marks, so its centre is a mean and needn't be a level. Weight in a distant band can pull a mark far out, and the centre too.", "The shares of the highest filled and the lowest empty state are means over any states that are degenerate with them. Those within 0.3 eV can differ, since a flatter band nearby can outweigh that state.", "The rest of the states lies in shells that aren't named, such as most elements' outer s, or in no orbital, as between the atoms. Most metals' empty p shells aren't projected on, so their neighbours' counts and shares take in part of that weight.", "The remaining notes are on the crystal's structure and ground state.", "r²SCAN can choose the wrong magnetic order, or give one to a crystal that really has none."], "caution": "The crystal's structure or ground state is in some doubt; see the notes after the results.", "structure": {"cell": {"a": 6.837, "b": 8.579, "c": 4.77, "beta": 103.77}, "sites": [["Ag", "2a", 0, 0, 0], ["Zr", "2a", 0, 0.6168, 0], ["Si", "4c", 0.2041, 0.2903, 0.4141], ["O", "2b", 0, 0.2321, 0.5], ["O", "4c", 0.1214, 0.8015, 0.2866], ["O", "4c", 0.1718, 0.4559, 0.251], ["O", "4c", 0.2463, 0.6535, 0.7999]], "relaxed_in": "r²SCAN", "starting_structure": "a calculated one from the Open Quantum Materials Database"}, "values": {"filled_shells": {"Ag 4d": {"electrons_per_atom": 9.4, "centre_eV": -2.42, "lower_mark_eV": -4.5, "upper_mark_eV": -0.7}, "Zr 4d": {"electrons_per_atom": 1.7, "centre_eV": -3.73, "lower_mark_eV": -5.8, "upper_mark_eV": -1.4}, "Si 3p": {"electrons_per_atom": 0.9, "centre_eV": -4.45, "lower_mark_eV": -6.2, "upper_mark_eV": -2.1}, "O 2p": {"electrons_per_atom": 5.1, "centre_eV": -2.83, "lower_mark_eV": -5.7, "upper_mark_eV": -0.7}}, "shares_within_0.3_eV_of_the_valence_band_top_percent": {"O 2p": 65, "Ag 4d": 30, "Zr 4d": 1, "Si 3p": 1, "the rest": 3}, "shares_within_0.3_eV_of_the_conduction_band_bottom_percent": {"Ag 4d": 47, "O 2p": 46, "Zr 4d": 1, "Si 3p": 1, "the rest": 4}, "shares_of_the_highest_filled_state_percent": {"O 2p": 68, "Ag 4d": 28, "Zr 4d": 1, "the rest": 3}, "shares_of_the_lowest_empty_state_percent": {"Ag 4d": 50, "O 2p": 42, "Si 3p": 1, "Zr 4d": 1, "the rest": 5}}, "ground_state": {"method": "r²SCAN", "program": "our DFT code", "energy_above_hull_meV_per_atom": 72, "magnetic_order": "antiferromagnetic"}, "notes_on_the_results": {"notes": ["The remaining notes are on the crystal's structure and ground state.", "Without a U, the gap in r²SCAN of a compound with moments on an open d shell can be several times too narrow."]}, "run_times": {"this_property": ["Our DFT code, r²SCAN single point with density of states (22 atoms, 140 k-points, 756-point k-mesh for the density of states, spin-polarised): 75 s on 16 vCPUs (AMD EPYC)."]}}